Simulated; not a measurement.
{"formula": "Ba8P3NCl4", "space_group": "R-3m", "property": "effective masses", "method": {"name": "r²SCAN+rVV10 without spin–orbit coupling or phonons, as the bare bands' conductivity masses, averaged over each edge's carriers at 300 K", "program": "The DFT code and BoltzTraP2 26.3.1", "known_error": "We have no test on bands as narrow as its holes', whose masses depend strongly on the functional, and whose real carriers often hop as small polarons, while in our tests the electrons' masses of 12 semiconductors were 8% off HSE06's."}, "notes": ["A carrier's mass is the harmonic mean over directions.", "The distance to the next band is the least at one k-point, among the states within 0.1 eV of the edge.", "Spin–orbit coupling splits a degenerate valence top, and can make the holes' density-of-states mass lighter.", "The calculated cell is nearly 4 copies of a smaller one. That folds the bands, so the next band can be the same one, brought from another wavevector.", "The remaining notes are on the crystal's structure and ground state.", "The gap in r²SCAN+rVV10 is typically 20 to 30% too narrow, by our tests."], "values": {"electron_mass_mₑ": 0.56, "electron_masses_by_direction_mₑ": {"in the ab plane": 0.57, "along c": 0.55}, "electron_density_of_states_mass_mₑ": 0.88, "effective_density_of_conduction_states_at_300_K_per_cm3": 2.1e+19, "distance_to_the_next_conduction_band_eV": 0.01, "hole_mass_mₑ": 6.3, "hole_masses_by_direction_mₑ": {"in the ab plane": 4.8, "along c": 16}, "hole_density_of_states_mass_mₑ": 7.2, "effective_density_of_valence_states_at_300_K_per_cm3": 4.9e+20, "distance_to_the_next_valence_band_eV": 0.0}, "structure": {"cell": {"a": 9.012, "c": 22.571}, "sites": [["Ba", "6c", 0, 0, 0.2422], ["Ba", "18h", 0.1554, 0.8446, 0.5711], ["P", "9d", 0.5, 0, 0.5], ["N", "3b", 0, 0, 0.5], ["Cl", "3a", 0, 0, 0], ["Cl", "9e", 0.5, 0, 0]], "relaxed_in": "r²SCAN+rVV10", "starting_structure": "a calculated one from the Alexandria database"}, "ground_state": {"method": "r²SCAN+rVV10", "program": "dft", "energy_above_hull_meV_per_atom": 39, "magnetic_order": "none"}, "notes_on_the_results": {"notes": ["Two bands meet at the valence top, to within 5 meV."]}, "run_times": {"this_property": ["r²SCAN+rVV10 single point with band energies, 6 runs (16 atoms, 16 k-points): from 7 s (bands at 19 k-points) to 56 s (bands at 121 k-points) on 16 vCPUs, summing to 2.9 min.", "BoltzTraP2, band interpolation and Boltzmann transport (16 atoms, 11 bands, 348 irreducible k-points): 12 s on 4 vCPUs (AMD EPYC).", "Together these used 47 vCPU-minutes."]}}